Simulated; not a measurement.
{"formula": "ZrIn3", "space_group": "I4/mmm", "property": "vacancy", "of": {"defect": "In vacancy", "site": ["In", "4c", 0, 0.5, 0], "charge": 0}, "method": {"name": "r²SCAN supercell, relaxed in a fixed cell", "program": "dft", "known_error": "In 25 pure metals the vacancy's energy was 0.3 eV from the measured one on average and up to 1.1 eV off; no alloy or metallic compound was checked, and of magnetic compounds only two oxides, whose O vacancies were 0.3 and 0.9 eV too high."}, "notes": ["It is in a supercell of 48 atoms that repeats every 9.7 Å.", "In the compound the chemical potential of In is at most its element's, and wherever it is lower, the vacancy costs less by as much.", "An element's sites are numbered in the order in which the structure lists them."], "structure": {"cell": {"a": 4.321, "c": 19.09}, "sites": [["Zr", "4e", 0, 0, 0.1191], ["In", "4c", 0, 0.5, 0], ["In", "4d", 0, 0.5, 0.25], ["In", "4e", 0, 0, 0.3764]], "relaxed_in": "r²SCAN", "starting_structure": "a calculated one from the Materials Project"}, "values": {"formation_energy_with_its_atom_put_in_its_element_eV": 0.78, "the_same_with_no_atom_moved_eV": 1.2, "element_as": "tetragonal In (space group I4/mmm)", "change_of_net_moment_muB": 0.0}, "ground_state": {"method": "r²SCAN", "program": "dft", "energy_above_hull_meV_per_atom": 0, "magnetic_order": "none"}, "notes_on_the_results": {"notes": ["Of the sites that DFT relaxed, the cheapest is In1.", "Relaxing moves the nearest atoms: 8 In by 0.16 Å inwards on average; 4 Zr by 0.07 Å outwards.", "A learned potential (PET-OMat) gave DFT its first guesses, and found no other low minimum by pushing the atoms around this vacancy. Also relaxed: In2, 0.07 eV higher (its largest move is In's 0.27 Å); In3, 0.13 eV higher (its largest move is In's 0.15 Å)."]}, "run_times": {"this_property": ["The learned potential PET-OMat, relaxations of a supercell with a vacancy (47 atoms, 3 defect positions): 27 s on 16 vCPUs (AMD EPYC).", "r²SCAN relaxation in a fixed cell, 4 runs (18 k-points): from 25 s (47 atoms, 4 steps) to 1.7 min (47 atoms, 5 steps) on 16 vCPUs, summing to 4.3 min.", "r²SCAN single point, 13 runs: from 17 s (47 atoms, 18 k-points) to 7.5 min (47 atoms, 140 k-points) on 16 vCPUs, summing to 26 min.", "r²SCAN single point (8 atoms, 108 k-points): 21 s on 4 vCPUs (Intel Xeon).", "Together these used 8.3 vCPU-hours.", "Its runs, timed or not, include those on the perfect crystal, but not any shared ones behind its element's energy."]}}